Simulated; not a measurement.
{"material": "amorphous SiO₂/largely crystalline HfO₂ with an oxide layer of 75% Zr and 25% Dy", "family": "dipole layers between amorphous silica and largely crystalline hafnia", "design": {"dopant": "Dy", "codopant": "Zr", "share": 75}, "added_cations_1e14_per_cm2": {"Dy": 1.81, "Zr": 5.44}, "method": "Learned potentials made this structure. NEP89 quenched the two films, and PET-MAD relaxed them, and then, with every mass set to 25 u, melted the middle of the stack at 5000 K, held it at 3200 K for 4.5 ps, cooled it to 1400 K in 9 ps and then to 100 K, and relaxed it. r²SCAN in our DFT code at 500 eV (PAW, Γ point, dipole correction) then relaxed it for up to 12 steps, towards 0.12 eV/Å. Atoms tagged 0 stayed where the potentials put them, and those tagged 2 moved as one body. The undoped stacks' and crystalline oxides' values were calculated beforehand in our DFT code, with the same PAW files. A threshold shift is the vacuum step of a blank, which is the same stack with a layer of HfO₂, less this stack's. The learned potential is poor for open 4f shells, so it melted Y in place of Dy, and only the DFT relaxation tells the two apart. There Dy is trivalent, with its 4f electrons held in the core, so their levels are left out of the gap.", "check_against_measurements": "This method missed its check: for six elements, differences between mean shifts were 0.32 V off, where 0.25 was allowed and predicting no change gives 0.44. That supports a large change's direction, and not its size. The other quantities are unchecked. Measured with Dy alone, in other stacks: about −0.25 V from a 1 nm cap, of which an unknown share reached the interface (Van Elshocht et al., Journal of Vacuum Science and Technology B 27, 209, 2009). No measured shift was compared for Zr.", "limits": "There is no silicon channel, gate metal or fixed charge, and the layer was put at the interface by hand. The potentials have no explicit long-range electrostatics. PET-MAD's energies favour large dipoles more than r²SCAN's do, so it probably exaggerates differences between layers. The slab's free faces can set its gap. The melt's height is fixed by an assumed volume for each oxide, which the added thickness mostly repeats.", "note": "This is one small glass. Its step scatters from glass to glass by 0.6 to 1.2 V, depending on the layer, so only the mean of many is a prediction. A state's shares are as our DFT code divides it among the atoms, and another division would give other shares.", "caution": "Some of these results are doubtful; see the notes after them.", "zero_of_the_shifts": "The blank only adds HfO₂ to HfO₂, which should shift nothing, yet its vacuum step lies 0.26 ± 0.05 V from that of the stack with no layer, for an unknown cause. So the zero of these shifts is unsure by about that much, and those from the blank were mostly more negative than the measured ones. This layer's mean shift is negative from the blank and positive from the stack with no layer, so the calculation doesn't show which way it moves a threshold.", "threshold_shift_of_all_cells_V": {"mean": -0.199, "standard_error": 0.063, "cells": 128, "mean_from_the_stack_with_no_layer": 0.065}, "r2SCAN": {"vacuum_step_hafnia_less_silica_eV": -1.251, "slab_gap_eV": 4.13, "highest_filled_state_shares": {"O": 0.95, "Si": 0.0, "Hf": 0.05, "Zr": 0.0, "Dy": 0.0}, "lowest_empty_state_shares": {"O": 0.43, "Si": 0.01, "Hf": 0.18, "Zr": 0.34, "Dy": 0.04}, "threshold_shift_V": 0.196, "largest_force_left_eV_per_angstrom": 0.09, "dopants": {"Dy": {"effective_coordination_number": 5.8, "oxygen_bond_angstrom": 2.301, "share_of_its_oxygens_on_Si": 0.15, "share_of_its_oxygens_on_Hf": 0.85}, "Zr": {"effective_coordination_number": 5.02, "oxygen_bond_angstrom": 2.061, "share_of_its_oxygens_on_Si": 0.25, "share_of_its_oxygens_on_Hf": 0.71}}, "Si_O_Si_bridges": 44, "oxygens_on_one_Si": 8, "O_O_bonds": 0}, "structure_from_the_learned_potentials": {"cell_angstrom": [10.5, 10.5, 29.0], "elements": "O Si O O O Si Si Si Si O O Si O O Si O O Si O O O Si O O O O O Si Si Si O O O O O Si O Si O Si O O O Si Si O O O Si Si O O Si O Si O O O O O O Si O O Si O O O O O O Si Hf O O Hf O Hf O Hf O O Hf O Hf O O O O O Hf Hf Hf O O Hf O O O Hf O Hf O Hf O O O O Hf Hf Hf Hf O Hf O O O Hf O O O O O Hf O Hf O O O O Hf O O O O Hf O O O O O Hf O O O O Zr O O O O Dy O Zr O Zr O O Zr Zr O O O Dy O O Zr", "tags": "00010110100001111010110111100011010001011100000110011110100001100101011122221121112222111111222122112222111122111222211221212211111221112122221111111111111111111111111", "positions_angstrom": [[9.705, 2.914, 5.127], [5.353, 4.503, 6.538], [2.316, 9.972, 5.652], [6.106, 3.7, 10.465], [0.91, 6.389, 7.467], [9.576, 6.771, 11.613], [6.02, 0.071, 11.191], [0.956, 6.766, 5.868], [1.616, 8.399, 11.022], [6.154, 0.969, 7.733], [7.594, 1.298, 5.565], [10.492, 2.656, 8.277], [0.578, 3.699, 7.182], [7.792, 8.84, 9.882], [4.896, 2.624, 10.75], [1.75, 7.421, 9.776], [1.42, 9.893, 10.357], [9.18, 1.547, 5.903], [5.215, 10.014, 9.903], [6.654, 5.392, 6.158], [1.199, 3.698, 11.64], [3.098, 9.079, 13.538], [1.204, 1.643, 8.655], [9.268, 10.033, 11.974], [0.401, 7.695, 11.908], [5.28, 1.406, 11.786], [9.663, 5.168, 11.846], [7.882, 5.614, 7.164], [3.874, 9.891, 6.188], [2.011, 6.292, 8.653], [2.918, 8.61, 11.989], [6.565, 6.3, 9.872], [5.508, 2.968, 6.021], [2.935, 5.718, 12.087], [10.183, 0.298, 5.554], [0.75, 9.684, 6.117], [4.953, 0.424, 5.485], [7.826, 7.292, 9.419], [9.308, 1.839, 7.502], [2.49, 4.517, 11.109], [9.668, 0.196, 9.464], [3.648, 3.427, 11.267], [0.666, 5.363, 5.045], [6.073, 1.426, 6.167], [3.725, 6.947, 6.35], [9.153, 5.271, 6.319], [5.13, 4.514, 8.159], [2.209, 4.939, 9.536], [10.133, 3.722, 11.236], [10.303, 4.247, 5.86], [4.221, 5.457, 5.893], [9.989, 3.424, 9.636], [0.731, 0.105, 9.069], [7.412, 0.724, 10.668], [6.329, 4.764, 9.27], [3.804, 10.355, 7.752], [9.376, 2.569, 12.072], [2.442, 7.147, 5.414], [4.506, 8.368, 6.113], [0.769, 9.697, 7.75], [0.193, 8.203, 5.651], [7.048, 8.136, 13.1], [6.336, 9.375, 12.218], [7.91, 7.113, 7.814], [4.909, 0.551, 8.702], [4.334, 10.046, 13.897], [7.689, 4.542, 8.385], [4.423, 1.927, 9.368], [3.37, 6.848, 7.947], [3.226, 7.69, 14.461], [9.247, 6.812, 10.024], [8.602, 10.137, 10.498], [0.877, 6.459, 23.516], [0.868, 2.457, 21.948], [0.877, 4.982, 22.133], [4.375, 1.205, 23.529], [9.617, 8.314, 20.346], [4.567, 7.498, 19.86], [2.626, 5.308, 23.949], [2.521, 5.033, 18.584], [7.712, 1.397, 14.368], [7.726, 3.166, 18.205], [6.124, 3.868, 22.422], [6.127, 0.057, 23.955], [0.873, 1.202, 23.528], [7.873, 10.236, 22.134], [6.115, 3.628, 20.196], [2.579, 2.513, 15.544], [3.404, 1.095, 18.86], [5.55, 1.762, 15.794], [6.3, 4.863, 18.487], [4.348, 2.516, 19.762], [7.875, 6.458, 23.519], [4.371, 7.706, 21.941], [0.875, 10.237, 22.127], [7.529, 2.528, 16.23], [2.624, 2.499, 23.903], [7.87, 2.458, 21.943], [0.577, 8.779, 18.244], [9.572, 10.129, 17.691], [6.127, 7.748, 23.896], [7.874, 1.207, 23.527], [4.376, 10.233, 22.14], [2.625, 3.867, 22.427], [9.368, 3.552, 20.272], [8.328, 7.374, 12.452], [2.783, 3.765, 20.19], [2.48, 9.019, 20.237], [6.124, 9.12, 22.424], [9.624, 9.123, 22.413], [6.259, 9.969, 18.247], [2.414, 10.008, 18.415], [6.099, 1.137, 19.366], [4.375, 6.453, 23.524], [2.618, 7.751, 23.894], [9.617, 2.503, 23.905], [7.87, 7.708, 21.934], [1.498, 0.57, 15.576], [4.301, 3.833, 18.084], [9.626, 5.313, 23.947], [4.374, 4.982, 22.134], [5.579, 9.29, 16.37], [9.625, 7.754, 23.884], [4.454, 3.511, 15.731], [4.371, 2.454, 21.944], [2.623, 9.119, 22.419], [0.938, 0.757, 17.519], [2.658, 9.486, 16.439], [0.305, 1.793, 14.439], [6.151, 6.275, 20.135], [0.961, 7.581, 19.862], [9.626, 0.059, 23.944], [6.125, 5.307, 23.947], [2.862, 6.487, 19.95], [1.25, 4.035, 17.365], [7.944, 2.111, 19.921], [2.62, 0.056, 23.948], [0.587, 5.795, 19.141], [7.874, 4.986, 22.131], [0.877, 7.708, 21.93], [6.122, 2.499, 23.898], [9.623, 3.87, 22.428], [10.284, 9.77, 15.766], [8.087, 5.899, 18.493], [5.005, 6.472, 17.986], [9.374, 3.432, 16.118], [9.328, 1.061, 13.29], [4.314, 8.932, 18.401], [7.455, 8.992, 14.399], [4.085, 5.623, 15.62], [4.755, 3.961, 13.841], [1.059, 7.791, 15.592], [7.951, 8.823, 18.209], [4.099, 7.61, 16.55], [0.726, 5.669, 15.005], [4.297, 5.852, 13.584], [6.226, 8.894, 20.158], [6.345, 4.182, 16.418], [7.844, 7.494, 19.793], [6.073, 10.454, 14.84], [7.68, 0.584, 16.99], [1.675, 9.692, 14.012], [2.369, 6.913, 17.249], [9.7, 4.352, 18.322], [9.166, 0.735, 19.307], [5.884, 7.033, 13.338], [0.772, 3.779, 15.443]]}, "structure_after_r2SCAN": {"cell_angstrom": [10.5, 10.5, 29.0], "elements": "O Si O O O Si Si Si Si O O Si O O Si O O Si O O O Si O O O O O Si Si Si O O O O O Si O Si O Si O O O Si Si O O O Si Si O O Si O Si O O O O O O Si O O Si O O O O O O Si Hf O O Hf O Hf O Hf O O Hf O Hf O O O O O Hf Hf Hf O O Hf O O O Hf O Hf O Hf O O O O Hf Hf Hf Hf O Hf O O O Hf O O O O O Hf O Hf O O O O Hf O O O O Hf O O O O O Hf O O O O Zr O O O O Dy O Zr O Zr O O Zr Zr O O O Dy O O Zr", "tags": "00010110100001111010110111100011010001011100000110011110100001100101011122221121112222111111222122112222111122111222211221212211111221112122221111111111111111111111111", "positions_angstrom": [[9.705, 2.914, 5.127], [5.353, 4.503, 6.538], [2.316, 9.972, 5.652], [6.092, 3.693, 10.461], [0.91, 6.389, 7.467], [9.479, 6.746, 11.63], [5.968, 0.078, 11.216], [0.956, 6.766, 5.868], [1.523, 8.377, 11.019], [6.154, 0.969, 7.733], [7.594, 1.298, 5.565], [10.492, 2.656, 8.277], [0.578, 3.699, 7.182], [7.748, 8.842, 9.868], [4.864, 2.636, 10.734], [1.712, 7.403, 9.778], [1.362, 9.873, 10.352], [9.18, 1.547, 5.903], [5.204, 10.02, 9.907], [6.654, 5.392, 6.158], [1.129, 3.621, 11.6], [2.904, 9.112, 13.538], [1.204, 1.643, 8.655], [9.216, 9.993, 11.971], [0.3, 7.678, 11.898], [5.226, 1.422, 11.779], [9.609, 5.144, 11.851], [7.882, 5.614, 7.164], [3.874, 9.891, 6.188], [2.011, 6.292, 8.653], [2.802, 8.587, 12.004], [6.518, 6.303, 9.848], [5.508, 2.968, 6.021], [2.738, 5.706, 12.064], [10.183, 0.298, 5.554], [0.75, 9.684, 6.117], [4.953, 0.424, 5.485], [7.782, 7.292, 9.412], [9.308, 1.839, 7.502], [2.398, 4.482, 11.075], [9.63, 0.2, 9.464], [3.613, 3.459, 11.214], [0.666, 5.363, 5.045], [6.073, 1.426, 6.167], [3.725, 6.947, 6.35], [9.153, 5.271, 6.319], [5.13, 4.514, 8.159], [2.157, 4.918, 9.506], [10.058, 3.7, 11.217], [10.303, 4.247, 5.86], [4.221, 5.457, 5.893], [9.948, 3.428, 9.61], [0.699, 0.106, 9.068], [7.381, 0.716, 10.724], [6.323, 4.758, 9.267], [3.804, 10.355, 7.752], [9.245, 2.566, 12.018], [2.442, 7.147, 5.414], [4.506, 8.368, 6.113], [0.769, 9.697, 7.75], [0.193, 8.203, 5.651], [6.901, 8.082, 13.103], [6.255, 9.373, 12.24], [7.91, 7.113, 7.814], [4.909, 0.551, 8.702], [4.178, 10.03, 13.862], [7.689, 4.542, 8.385], [4.408, 1.928, 9.353], [3.37, 6.848, 7.947], [2.975, 7.715, 14.457], [9.177, 6.79, 10.04], [8.563, 10.125, 10.494], [0.491, 6.3, 23.446], [0.482, 2.297, 21.877], [0.49, 4.823, 22.062], [3.989, 1.046, 23.458], [9.244, 8.228, 20.271], [4.197, 7.396, 19.79], [2.24, 5.149, 23.878], [2.155, 4.921, 18.555], [7.456, 1.375, 14.304], [7.349, 3.079, 18.131], [5.738, 3.709, 22.352], [5.74, -0.103, 23.884], [0.487, 1.042, 23.457], [7.486, 10.076, 22.063], [5.747, 3.516, 20.137], [2.251, 2.532, 15.491], [3.019, 1.001, 18.812], [5.234, 1.758, 15.683], [5.936, 4.785, 18.447], [3.982, 2.414, 19.693], [7.489, 6.298, 23.448], [3.985, 7.546, 21.87], [0.489, 10.078, 22.056], [7.181, 2.523, 16.152], [2.237, 2.339, 23.832], [7.484, 2.299, 21.872], [0.168, 8.67, 18.103], [9.197, 10.056, 17.546], [5.741, 7.589, 23.825], [7.488, 1.047, 23.456], [3.99, 10.074, 22.069], [2.239, 3.707, 22.356], [8.986, 3.429, 20.201], [8.203, 7.336, 12.456], [2.396, 3.637, 20.118], [2.078, 8.905, 20.158], [5.738, 8.96, 22.353], [9.238, 8.963, 22.342], [5.896, 9.869, 18.193], [2.023, 9.928, 18.358], [5.717, 1.048, 19.273], [3.989, 6.293, 23.453], [2.232, 7.592, 23.823], [9.231, 2.343, 23.834], [7.484, 7.548, 21.863], [1.204, 0.6, 15.534], [3.95, 3.756, 18.033], [9.24, 5.154, 23.876], [3.988, 4.822, 22.062], [5.245, 9.212, 16.329], [9.239, 7.594, 23.813], [4.131, 3.493, 15.655], [3.985, 2.295, 21.873], [2.237, 8.96, 22.348], [0.563, 0.702, 17.47], [2.323, 9.473, 16.4], [-0.004, 1.825, 14.424], [5.782, 6.168, 20.086], [0.578, 7.485, 19.773], [9.24, -0.101, 23.874], [5.739, 5.147, 23.876], [2.494, 6.384, 19.889], [0.878, 3.996, 17.3], [7.563, 2.014, 19.845], [2.234, -0.103, 23.877], [0.222, 5.684, 19.11], [7.488, 4.826, 22.06], [0.491, 7.548, 21.859], [5.736, 2.34, 23.827], [9.237, 3.711, 22.357], [9.97, 9.798, 15.63], [7.731, 5.804, 18.439], [4.657, 6.404, 17.944], [9.009, 3.453, 16.048], [9.088, 1.056, 13.24], [3.948, 8.873, 18.368], [7.248, 8.895, 14.446], [3.748, 5.6, 15.577], [4.493, 3.983, 13.79], [0.746, 7.818, 15.581], [7.592, 8.734, 18.128], [3.762, 7.574, 16.525], [0.418, 5.702, 14.972], [4.073, 5.879, 13.565], [5.861, 8.779, 20.09], [6.007, 4.171, 16.364], [7.48, 7.4, 19.718], [5.896, 10.402, 14.854], [7.274, 0.489, 16.834], [1.493, 9.782, 13.956], [2.03, 6.906, 17.224], [9.332, 4.264, 18.264], [8.743, 0.644, 19.156], [5.714, 6.994, 13.281], [0.418, 3.806, 15.379]]}, "notes_on_the_results": {"known_limit": "Where our DFT code holds a lanthanide's 4f shell in the core, it uses pslibrary's PAW files with an added f projector. That projector was set by agreement with VASP, so a repeat in VASP isn't wholly independent. "}, "run_times": ["melt and quench of 2 cells with the learned potential PET-MAD, 64 runs (167 atoms): 2,020 to 5,222 s each on 4 vCPUs (AMD EPYC, Intel Xeon).", "r²SCAN relaxation in our DFT code, 128 runs (167 atoms): 122 to 805 s each on 16 vCPUs (AMD EPYC, Intel Xeon).", "HSE06 single point in our DFT code, 4 runs (167 atoms): 458 to 646 s each on 16 vCPUs (AMD EPYC)."]}